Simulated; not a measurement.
{"formula": "YbPb3", "space_group": "Pm-3m", "property": "optical response and colour of a metal", "method": {"name": "r²SCAN", "program": "dft", "known_error": "In our tests on 21 metals, its reflectance near 633 nm missed the measured one by 4 percentage points in the median, but by 19 to 28 in copper, TiN and AuAl₂, and in an earlier test by 38 in VN."}, "notes": ["The spectrum is that of independent particles, without local fields or spin–orbit coupling. The free electrons' damping isn't calculated, but taken as 0.1 eV. The transitions between bands are smeared by 0.1 eV, and their lifetimes, which would smooth peaks and dips, are left out.", "A reflectance is a flat surface's at normal incidence, and the colour is that of its mirror reflection in daylight. They and ε are means over polarisations. The film is free-standing and has that mean ε, and the sunlight is AM1.5G. The sphere is far smaller than the wavelength, and a value for a range is a mean over photon energy.", "Correlation, which makes the electrons of a narrow f band heavier, is left out, so the real plasma energies are probably lower. r²SCAN misplaces the f levels of Yb, so the transitions from or to them are unreliable.", "The lowest plasmon is taken as the first energy at which ε₁ rises through zero with an ε₂ under 2, or under 5 if that zero is sharp. The strongest peak of energy loss can lie far higher. Over 8 eV ε₁ often grazes zero, so the plasmon can be many eV wide, and another zero could have counted. Its energy hasn't been tested against measurement.", "The remaining notes are on the crystal's structure and ground state.", "r²SCAN binds trivalent Yb too weakly, by about 0.6 eV for each Yb atom beyond its usual error, and divalent YbCl₂ by 0.4, in our tests against measurement. It also puts Yb's filled 4f levels too high, which narrows the gap of a compound of divalent Yb or closes it."], "caution": "The crystal's structure or ground state is in some doubt; see the notes after the results.", "values": {"unscreened_plasma_energy_of_free_electrons_eV": 4.48, "lowest_plasmon_eV": 12.58, "interband_onset_eV": null, "reflectance_percent": {"450 nm": 78, "550 nm": 80, "633 nm": 83, "650 nm": 83}, "permittivity_at_633_nm": {"ε1": -30, "ε2": 19}, "interband_ε2": {"0.5 eV": 138, "0.75 eV": 118, "1 eV": 84, "1.25 eV": 76, "1.5 eV": 44, "2 eV": 17, "3 eV": 6.3, "5 eV": 6.2}, "plasmonic_quality_−ε1/ε2_at_633_nm": 1.6, "colour_CIELAB": {"L*": 92, "a*": 2, "b*": 2, "C*": 3}, "sunlight_absorbed_by_an_opaque_piece_percent": 20, "daylight_through_a_10_nm_film_percent": 20, "absorption_of_a_small_sphere_in_water_um2_per_um3": {"400 to 700 nm": 10, "700 to 1350 nm": 1.8}, "mean_interband_ε2_from_800_to_2500_nm": 90}, "structure": {"cell": {"a": 4.866}, "sites": [["Yb", "1a", 0, 0, 0], ["Pb", "3c", 0, 0.5, 0.5]], "relaxed_in": "r²SCAN", "starting_structure": "a measured one from the Crystallography Open Database"}, "ground_state": {"method": "r²SCAN", "program": "dft", "energy_above_hull_meV_per_atom": 0, "magnetic_order": "none"}, "notes_on_the_results": {"notes": ["With the transitions between bands, the lowest plasmon lies at 12.58 eV, where the mean ε₁ rises through zero and ε₂, with the free electrons' part, is 0.45.", "Up to 8 eV, the mean ε₂ of the transitions between bands has a local peak of 9.2 at 4.6 eV. It is already over 1 at 0.3 eV, the lowest energy that is looked at, so no onset is given. A clear window, in which it stays under 1 just above the plasmon, is looked for only where the plasmon lies under 5 eV.", "Between 0.5 and 5 eV, a small sphere of it in water absorbs with its most prominent peak at 3.80 eV, where its cross-section for each volume is 75 μm² per μm³ and ε is −4.2 + 5.3i. The sphere's plasmon needs ε₁ near −3.5 and a small ε₂.", "The remaining notes are on the crystal's structure and ground state.", "Spin–orbit coupling takes the ground state's density of states at the Fermi level from 0.27 to 0.59 per eV per atom. So large a change may come from a sharp peak, and is then unreliable."]}, "run_times": {"this_property": ["r²SCAN single point with independent-particle optics (4 atoms, 500 k-points, 37 empty bands): 2.3 min on 4 vCPUs (AMD EPYC)."]}}